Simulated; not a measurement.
{"material": "amorphous MgO on 3C-SiC", "family": "amorphous insulators on silicon, germanium and other cubic channels", "design": {"channel": "3C-SiC", "host": "Mg", "guest": null, "share": 0.4, "nitrogen": 0}, "what": "one periodic stack of amorphous MgO and 3C-SiC(001), with two interfaces", "formula": "Mg52C60O72Si70", "method": "A stack is periodic, with two abrupt interfaces on 3C-SiC(001), and has no native oxide, interlayer, hydrogen or fixed charge. Both of the channel's faces end in Si. The insulator has just enough extra anions to take the electrons of the faces' cut bonds. The insulator was melted and quenched between the faces by the learned potential PET-MAD, with every mass set to 25 u, under restraints that keep the channel whole, its back bonds free of anions, the anions apart and the film unpolarised. Then r²SCAN relaxed it for up to about eight steps at one k-point, with the channel's inner planes held, and lined up the two sides by the potentials at their atoms. The insulator's edges are medians over 6 cells of the glass alone, which PET-MAD quenched and r²SCAN relaxed. They are from PBE0 with 1/ε∞ of exact exchange, in one snapshot of PET-MAD's zero-point and 300 K vibrations. The channel's edges are HSE06's at r²SCAN's lattice, with the valence edge raised as spin–orbit coupling raises r²SCAN's. The code is our DFT code, but for the channel's lattice and spin–orbit shift and the glass's ε∞, which are VASP's.", "check_against_measurements": {"summary": "This method failed its check, against internal photoemission from one group on 12 channels and photoemission from seven groups on silicon. Between channels, a change in the insulator's conduction edge over the channel's valence edge was 0.68 eV off (root mean square), where 0.5 was allowed and predicting no change gives 0.70. A change of insulator was 0.69 eV off for electrons, against 0.64, and 0.87 for holes, against 0.92. Without silica, both were about twice as far off as predicting no change. Against internal photoemission, the conduction edges of insulators other than silica lay 0.5 eV too low on silicon, on average, and 0.5 eV too high on germanium. Barriers for holes were 0.7 eV too high on average, and Al₂O₃'s and HfO₂'s on silicon 0.9 to 2.3 eV too high. Nine of the alloy channels weren't compared, SiGe among them. The channel's gap, which the barrier for electrons subtracts, is unchecked, as are the density, the permittivity and the bonds.", "properties": {}}, "caveats": ["The potential feels no long-range field, and it sets where the ions near the interface end up, and so the interface's dipole. Melting eight pairs again in r²SCAN moved their mean barriers by up to 0.7 eV, and the standard errors leave that out.", "A stack has a gap if r²SCAN gives it over 0.3 eV at its one k-point. The others are averaged in, and the mean is unsound if they are the majority.", "By our own rule, a cell is partly crystallised if its cations' strongest Bragg peak is over half a perfect crystal's. Glassy ones have 0.15 to 0.4 of it, and some lie between.", "The hybrid's gaps of these glasses can miss those of real films by about 2 eV either way. Silica's is 9.9 eV against a measured 8.9 (Afanas'ev and Stesmans, 2000)."], "this_stack": {"electron_barrier_ev": 2.214, "hole_barrier_ev": 1.225, "r2scan_gap_at_one_k_point_ev": 2.227}, "mean_of_all_stacks": {"electron_barrier_ev": 2.566, "hole_barrier_ev": 0.873, "percent_with_a_gap": 100.0}, "partly_crystallised": false, "strongest_bragg_peak_of_the_cations": 0.235, "mean_atom_of_the_channel_faces": {"bonds_to_insulator_anions": 2.15, "bonds_to_insulator_cations": 0.05, "bonds_along_the_face": 0.0, "share_with_under_four_bonds": 0.0}, "largest_force_left_ev_angstrom": 0.037, "quench_ps": 14.1, "structure_from_learned_potential": {"lattice_angstrom": [[8.708, 4.354, 0.0], [-4.354, 8.708, 0.0], [0.0, 0.0, 29.924]], "sites_fractional": [["Si", 0.0264, 0.0041, 0.4399], ["Si", 0.311, 0.1063, 0.4299], ["Si", 0.1837, 0.393, 0.4295], ["Si", 0.4715, 0.4901, 0.4389], ["Si", 0.3885, 0.7967, 0.4328], ["Si", 0.6748, 0.8977, 0.4436], ["Si", 0.5974, 0.1947, 0.434], ["Si", 0.8815, 0.3207, 0.4423], ["Si", 0.8169, 0.6065, 0.4519], ["Si", 0.1073, 0.7022, 0.4318], ["C", 0.2489, 0.2499, 0.3959], ["C", 0.3504, 0.9491, 0.3981], ["C", 0.4446, 0.6434, 0.4012], ["C", 0.5451, 0.3512, 0.4019], ["C", 0.6438, 0.0434, 0.401], ["C", 0.749, 0.7514, 0.4072], ["C", 0.8457, 0.4585, 0.4012], ["C", 0.9465, 0.1517, 0.4059], ["C", 0.0533, 0.8544, 0.3999], ["C", 0.1475, 0.5499, 0.3973], ["Si", 0.0927, 0.198, 0.3636], ["Si", 0.1988, 0.9007, 0.362], ["Si", 0.2988, 0.5981, 0.362], ["Si", 0.4005, 0.3016, 0.362], ["Si", 0.5014, 0.9983, 0.3622], ["Si", 0.6035, 0.6978, 0.3662], ["Si", 0.7, 0.4039, 0.3649], ["Si", 0.8002, 0.0977, 0.366], ["Si", 0.8959, 0.8013, 0.3659], ["Si", 0.9923, 0.5004, 0.3631], ["C", 0.15, 0.05, 0.3274], ["C", 0.45, 0.15, 0.3274], ["C", 0.35, 0.45, 0.3274], ["C", 0.65, 0.55, 0.3274], ["C", 0.55, 0.85, 0.3274], ["C", 0.85, 0.95, 0.3274], ["C", 0.75, 0.25, 0.3274], ["C", 0.05, 0.35, 0.3274], ["C", 0.95, 0.65, 0.3274], ["C", 0.25, 0.75, 0.3274], ["Si", 0.0, 0.0, 0.291], ["Si", 0.3, 0.1, 0.291], ["Si", 0.2, 0.4, 0.291], ["Si", 0.5, 0.5, 0.291], ["Si", 0.4, 0.8, 0.291], ["Si", 0.7, 0.9, 0.291], ["Si", 0.6, 0.2, 0.291], ["Si", 0.9, 0.3, 0.291], ["Si", 0.8, 0.6, 0.291], ["Si", 0.1, 0.7, 0.291], ["C", 0.25, 0.25, 0.2546], ["C", 0.35, 0.95, 0.2546], ["C", 0.45, 0.65, 0.2546], ["C", 0.55, 0.35, 0.2546], ["C", 0.65, 0.05, 0.2546], ["C", 0.75, 0.75, 0.2546], ["C", 0.85, 0.45, 0.2546], ["C", 0.95, 0.15, 0.2546], ["C", 0.05, 0.85, 0.2546], ["C", 0.15, 0.55, 0.2546], ["Si", 0.1, 0.2, 0.2183], ["Si", 0.2, 0.9, 0.2183], ["Si", 0.3, 0.6, 0.2183], ["Si", 0.4, 0.3, 0.2183], ["Si", 0.5, 1.0, 0.2183], ["Si", 0.6, 0.7, 0.2183], ["Si", 0.7, 0.4, 0.2183], ["Si", 0.8, 0.1, 0.2183], ["Si", 0.9, 0.8, 0.2183], ["Si", 1.0, 0.5, 0.2183], ["C", 0.15, 0.05, 0.1819], ["C", 0.45, 0.15, 0.1819], ["C", 0.35, 0.45, 0.1819], ["C", 0.65, 0.55, 0.1819], ["C", 0.55, 0.85, 0.1819], ["C", 0.85, 0.95, 0.1819], ["C", 0.75, 0.25, 0.1819], ["C", 0.05, 0.35, 0.1819], ["C", 0.95, 0.65, 0.1819], ["C", 0.25, 0.75, 0.1819], ["Si", 0.0, 0.0, 0.1455], ["Si", 0.3, 0.1, 0.1455], ["Si", 0.2, 0.4, 0.1455], ["Si", 0.5, 0.5, 0.1455], ["Si", 0.4, 0.8, 0.1455], ["Si", 0.7, 0.9, 0.1455], ["Si", 0.6, 0.2, 0.1455], ["Si", 0.9, 0.3, 0.1455], ["Si", 0.8, 0.6, 0.1455], ["Si", 0.1, 0.7, 0.1455], ["C", 0.25, 0.25, 0.1091], ["C", 0.35, 0.95, 0.1091], ["C", 0.45, 0.65, 0.1091], ["C", 0.55, 0.35, 0.1091], ["C", 0.65, 0.05, 0.1091], ["C", 0.75, 0.75, 0.1091], ["C", 0.85, 0.45, 0.1091], ["C", 0.95, 0.15, 0.1091], ["C", 0.05, 0.85, 0.1091], ["C", 0.15, 0.55, 0.1091], ["Si", 0.0998, 0.1983, 0.0756], ["Si", 0.2017, 0.8983, 0.0695], ["Si", 0.3009, 0.6061, 0.0722], ["Si", 0.4003, 0.2977, 0.0759], ["Si", 0.4996, 0.9963, 0.0712], ["Si", 0.6039, 0.7026, 0.0711], ["Si", 0.7006, 0.4008, 0.0747], ["Si", 0.7977, 0.0995, 0.0742], ["Si", 0.8997, 0.8011, 0.0695], ["Si", 0.9991, 0.5056, 0.0728], ["C", 0.1477, 0.0565, 0.037], ["C", 0.444, 0.1528, 0.0378], ["C", 0.3537, 0.4482, 0.0415], ["C", 0.6556, 0.5465, 0.0362], ["C", 0.5581, 0.8495, 0.0304], ["C", 0.8444, 0.9582, 0.0349], ["C", 0.7454, 0.2504, 0.0389], ["C", 0.0472, 0.3472, 0.0411], ["C", 0.9553, 0.6515, 0.0294], ["C", 0.2584, 0.7501, 0.0272], ["Si", 0.9938, 0.0175, 0.0025], ["Si", 0.2916, 0.1169, 0.0009], ["Si", 0.2016, 0.3976, 0.0112], ["Si", 0.502, 0.4881, 0.0057], ["Si", 0.4276, 0.7759, 0.9894], ["Si", 0.6993, 0.9329, 0.9922], ["Si", 0.5915, 0.2106, 0.0045], ["Si", 0.8994, 0.2938, 0.0063], ["Si", 0.8065, 0.5761, 0.9972], ["Si", 0.1199, 0.6838, 0.9858], ["Mg", 0.9572, 0.1612, 0.8912], ["Mg", 0.1622, 0.0693, 0.6632], ["O", 0.1034, 0.261, 0.6494], ["O", 0.8307, 0.4493, 0.4844], ["O", 0.4597, 0.5649, 0.7591], ["O", 0.5498, 0.6387, 0.6695], ["O", 0.4725, 0.6705, 0.8558], ["Mg", 0.9747, 0.9273, 0.609], ["O", 0.4719, 0.8278, 0.9401], ["O", 0.603, 0.4613, 0.5844], ["Mg", 0.4817, 0.7426, 0.7226], ["Mg", 0.2148, 0.7425, 0.6638], ["O", 0.8179, 0.9567, 0.7792], ["O", 0.6271, 0.0815, 0.9728], ["Mg", 0.6536, 0.9664, 0.7435], ["O", 0.9548, 0.4323, 0.5744], ["O", 0.4907, 0.0733, 0.6274], ["O", 0.9167, 0.4656, 0.8021], ["O", 0.277, 0.7629, 0.7221], ["Mg", 0.6633, 0.3908, 0.5236], ["O", 0.2264, 0.5755, 0.6309], ["Mg", 0.1277, 0.8678, 0.83], ["O", 0.1338, 0.7147, 0.9309], ["O", 0.146, 0.6559, 0.8225], ["O", 0.4354, 0.358, 0.6622], ["O", 0.2131, 0.9068, 0.6305], ["Mg", 0.9443, 0.8874, 0.7311], ["O", 0.2469, 0.7521, 0.4613], ["O", 0.7547, 0.8872, 0.9445], ["Mg", 0.8216, 0.52, 0.9003], ["Mg", 0.5588, 0.2687, 0.6091], ["O", 0.7531, 0.6852, 0.4977], ["O", 0.1874, 0.5713, 0.5344], ["O", 0.9363, 0.2393, 0.737], ["Mg", 0.3118, 0.4261, 0.5255], ["O", 0.5019, 0.7463, 0.5819], ["Mg", 0.477, 0.3742, 0.9008], ["O", 0.9846, 0.6504, 0.4646], ["O", 0.2937, 0.94, 0.8603], ["O", 0.4483, 0.1497, 0.4615], ["Mg", 0.0344, 0.6063, 0.5985], ["O", 0.6345, 0.1344, 0.7091], ["O", 0.9435, 0.1615, 0.975], ["O", 0.1573, 0.4497, 0.7294], ["O", 0.8197, 0.1529, 0.8445], ["Mg", 0.1947, 0.773, 0.5331], ["O", 0.5298, 0.5156, 0.4896], ["Mg", 0.7899, 0.4452, 0.6166], ["Mg", 0.2318, 0.4088, 0.668], ["O", 0.6911, 0.852, 0.69], ["O", 0.0361, 0.9039, 0.9672], ["O", 0.7736, 0.6418, 0.9494], ["Mg", 0.4681, 0.0103, 0.9111], ["O", 0.1775, 0.0743, 0.46], ["Mg", 0.458, 0.8532, 0.829], ["Mg", 0.9231, 0.803, 0.9185], ["O", 0.5425, 0.3497, 0.9744], ["Mg", 0.9249, 0.6618, 0.8066], ["Mg", 0.5681, 0.7041, 0.5215], ["Mg", 0.2506, 0.603, 0.7613], ["O", 0.7511, 0.4513, 0.7077], ["O", 0.7636, 0.228, 0.6269], ["Mg", 0.15, 0.2536, 0.7456], ["O", 0.968, 0.3825, 0.8885], ["O", 0.987, 0.1022, 0.5692], ["O", 0.1466, 0.1614, 0.9052], ["Mg", 0.2792, 0.6384, 0.8784], ["Mg", 0.7779, 0.1154, 0.5668], ["O", 0.5193, 0.8314, 0.4651], ["Mg", 0.6848, 0.0285, 0.6518], ["Mg", 0.0774, 0.2756, 0.585], ["O", 0.4751, 0.9041, 0.7663], ["O", 0.2539, 0.2452, 0.5449], ["Mg", 0.9476, 0.4692, 0.7373], ["O", 0.9234, 0.6845, 0.7395], ["O", 0.2481, 0.27, 0.9792], ["Mg", 0.9616, 0.1099, 0.7918], ["Mg", 0.1683, 0.9634, 0.9168], ["O", 0.276, 0.1229, 0.7144], ["Mg", 0.0906, 0.4234, 0.8344], ["Mg", 0.5441, 0.4712, 0.7058], ["Mg", 0.6766, 0.7595, 0.6224], ["O", 0.2836, 0.4365, 0.8821], ["O", 0.1538, 0.5127, 0.9756], ["Mg", 0.4525, 0.5702, 0.617], ["O", 0.8558, 0.4238, 0.976], ["O", 0.9975, 0.9425, 0.4886], ["Mg", 0.7315, 0.2766, 0.7414], ["O", 0.3196, 0.4323, 0.4591], ["O", 0.6264, 0.3115, 0.7957], ["Mg", 0.4493, 0.1658, 0.6859], ["O", 0.9692, 0.9976, 0.6729], ["O", 0.8469, 0.6352, 0.6332], ["O", 0.306, 0.9516, 0.5386], ["O", 0.3207, 0.0164, 0.9607], ["Mg", 0.5435, 0.5085, 0.8173], ["O", 0.7664, 0.9269, 0.5937], ["O", 0.6526, 0.4427, 0.8747], ["Mg", 0.6258, 0.7538, 0.8995], ["Mg", 0.6108, 0.15, 0.8389], ["Mg", 0.7912, 0.3506, 0.8344], ["Mg", 0.1362, 0.0634, 0.5276], ["Mg", 0.281, 0.9493, 0.7473], ["O", 0.4572, 0.188, 0.8791], ["Mg", 0.8023, 0.9313, 0.8445], ["O", 0.0539, 0.3538, 0.4629], ["O", 0.5986, 0.2081, 0.5455], ["Mg", 0.8607, 0.8448, 0.5261], ["Mg", 0.9184, 0.1969, 0.6714], ["Mg", 0.7748, 0.6562, 0.6949], ["Mg", 0.1468, 0.3542, 0.9216], ["Mg", 0.3901, 0.9178, 0.5986], ["O", 0.1377, 0.2368, 0.8102], ["O", 0.8221, 0.715, 0.8641], ["O", 0.7326, 0.2416, 0.4623], ["O", 0.9924, 0.9418, 0.8742], ["Mg", 0.2685, 0.1631, 0.8545], ["O", 0.6051, 0.947, 0.8618], ["O", 0.0174, 0.7812, 0.5648], ["O", 0.7316, 0.9605, 0.4887], ["Mg", 0.4212, 0.1224, 0.5312], ["O", 0.0959, 0.9571, 0.7732], ["O", 0.4511, 0.6091, 0.9736], ["Mg", 0.0087, 0.4985, 0.5151]]}, "structure_after_r2scan": {"lattice_angstrom": [[8.708, 4.354, 0.0], [-4.354, 8.708, 0.0], [0.0, 0.0, 29.924]], "sites_fractional": [["Si", 0.027, 0.0032, 0.4404], ["Si", 0.3123, 0.1058, 0.4301], ["Si", 0.1867, 0.393, 0.4296], ["Si", 0.4749, 0.4891, 0.4387], ["Si", 0.3907, 0.7967, 0.4329], ["Si", 0.6774, 0.8973, 0.4439], ["Si", 0.5988, 0.1943, 0.4339], ["Si", 0.8836, 0.321, 0.4425], ["Si", 0.8199, 0.6049, 0.4522], ["Si", 0.1091, 0.7019, 0.432], ["C", 0.2503, 0.2494, 0.3959], ["C", 0.3516, 0.9488, 0.3981], ["C", 0.4459, 0.6433, 0.4011], ["C", 0.5464, 0.3505, 0.4014], ["C", 0.6449, 0.0431, 0.401], ["C", 0.7505, 0.751, 0.4072], ["C", 0.847, 0.4583, 0.4011], ["C", 0.9479, 0.1507, 0.406], ["C", 0.0543, 0.8539, 0.4], ["C", 0.1489, 0.5496, 0.3973], ["Si", 0.0937, 0.1974, 0.364], ["Si", 0.1994, 0.9008, 0.3624], ["Si", 0.2998, 0.598, 0.3623], ["Si", 0.401, 0.3017, 0.3621], ["Si", 0.5022, 0.9982, 0.3626], ["Si", 0.6044, 0.6981, 0.3666], ["Si", 0.7011, 0.4035, 0.3651], ["Si", 0.801, 0.0976, 0.3664], ["Si", 0.8966, 0.8011, 0.3663], ["Si", 0.9935, 0.5006, 0.3634], ["C", 0.15, 0.05, 0.3274], ["C", 0.45, 0.15, 0.3274], ["C", 0.35, 0.45, 0.3274], ["C", 0.65, 0.55, 0.3274], ["C", 0.55, 0.85, 0.3274], ["C", 0.85, 0.95, 0.3274], ["C", 0.75, 0.25, 0.3274], ["C", 0.05, 0.35, 0.3274], ["C", 0.95, 0.65, 0.3274], ["C", 0.25, 0.75, 0.3274], ["Si", 0.0, 0.0, 0.291], ["Si", 0.3, 0.1, 0.291], ["Si", 0.2, 0.4, 0.291], ["Si", 0.5, 0.5, 0.291], ["Si", 0.4, 0.8, 0.291], ["Si", 0.7, 0.9, 0.291], ["Si", 0.6, 0.2, 0.291], ["Si", 0.9, 0.3, 0.291], ["Si", 0.8, 0.6, 0.291], ["Si", 0.1, 0.7, 0.291], ["C", 0.25, 0.25, 0.2546], ["C", 0.35, 0.95, 0.2546], ["C", 0.45, 0.65, 0.2546], ["C", 0.55, 0.35, 0.2546], ["C", 0.65, 0.05, 0.2546], ["C", 0.75, 0.75, 0.2546], ["C", 0.85, 0.45, 0.2546], ["C", 0.95, 0.15, 0.2546], ["C", 0.05, 0.85, 0.2546], ["C", 0.15, 0.55, 0.2546], ["Si", 0.1, 0.2, 0.2183], ["Si", 0.2, 0.9, 0.2183], ["Si", 0.3, 0.6, 0.2183], ["Si", 0.4, 0.3, 0.2183], ["Si", 0.5, 1.0, 0.2183], ["Si", 0.6, 0.7, 0.2183], ["Si", 0.7, 0.4, 0.2183], ["Si", 0.8, 0.1, 0.2183], ["Si", 0.9, 0.8, 0.2183], ["Si", 1.0, 0.5, 0.2183], ["C", 0.15, 0.05, 0.1819], ["C", 0.45, 0.15, 0.1819], ["C", 0.35, 0.45, 0.1819], ["C", 0.65, 0.55, 0.1819], ["C", 0.55, 0.85, 0.1819], ["C", 0.85, 0.95, 0.1819], ["C", 0.75, 0.25, 0.1819], ["C", 0.05, 0.35, 0.1819], ["C", 0.95, 0.65, 0.1819], ["C", 0.25, 0.75, 0.1819], ["Si", 0.0, 0.0, 0.1455], ["Si", 0.3, 0.1, 0.1455], ["Si", 0.2, 0.4, 0.1455], ["Si", 0.5, 0.5, 0.1455], ["Si", 0.4, 0.8, 0.1455], ["Si", 0.7, 0.9, 0.1455], ["Si", 0.6, 0.2, 0.1455], ["Si", 0.9, 0.3, 0.1455], ["Si", 0.8, 0.6, 0.1455], ["Si", 0.1, 0.7, 0.1455], ["C", 0.25, 0.25, 0.1091], ["C", 0.35, 0.95, 0.1091], ["C", 0.45, 0.65, 0.1091], ["C", 0.55, 0.35, 0.1091], ["C", 0.65, 0.05, 0.1091], ["C", 0.75, 0.75, 0.1091], ["C", 0.85, 0.45, 0.1091], ["C", 0.95, 0.15, 0.1091], ["C", 0.05, 0.85, 0.1091], ["C", 0.15, 0.55, 0.1091], ["Si", 0.1002, 0.1983, 0.0752], ["Si", 0.2026, 0.8976, 0.0695], ["Si", 0.3014, 0.6056, 0.0717], ["Si", 0.4001, 0.2976, 0.0756], ["Si", 0.5004, 0.9961, 0.071], ["Si", 0.604, 0.7017, 0.0708], ["Si", 0.7011, 0.4001, 0.0742], ["Si", 0.7981, 0.099, 0.074], ["Si", 0.8998, 0.7998, 0.0695], ["Si", 0.9992, 0.5049, 0.0721], ["C", 0.149, 0.0557, 0.0372], ["C", 0.4454, 0.1525, 0.0379], ["C", 0.3536, 0.4474, 0.0413], ["C", 0.6555, 0.5454, 0.0361], ["C", 0.5597, 0.8493, 0.0307], ["C", 0.8456, 0.9571, 0.0356], ["C", 0.7467, 0.2492, 0.0387], ["C", 0.0478, 0.3463, 0.0407], ["C", 0.9546, 0.6509, 0.0297], ["C", 0.2601, 0.7507, 0.0279], ["Si", 0.9958, 0.0124, 0.0031], ["Si", 0.2934, 0.1144, 0.0011], ["Si", 0.2016, 0.3986, 0.0103], ["Si", 0.5016, 0.4875, 0.0053], ["Si", 0.4294, 0.7775, 0.9895], ["Si", 0.7022, 0.9306, 0.9924], ["Si", 0.5928, 0.2087, 0.0042], ["Si", 0.901, 0.2911, 0.0056], ["Si", 0.807, 0.5749, 0.9971], ["Si", 0.1227, 0.6899, 0.9857], ["Mg", 0.9669, 0.1478, 0.8915], ["Mg", 0.1738, 0.0578, 0.6634], ["O", 0.1152, 0.2502, 0.6497], ["O", 0.835, 0.4471, 0.4845], ["O", 0.4763, 0.5562, 0.7595], ["O", 0.5629, 0.6264, 0.6695], ["O", 0.4848, 0.6596, 0.8567], ["Mg", 0.9837, 0.917, 0.6095], ["O", 0.4814, 0.8247, 0.9404], ["O", 0.6127, 0.4522, 0.585], ["Mg", 0.4965, 0.7331, 0.7223], ["Mg", 0.2252, 0.7307, 0.6642], ["O", 0.8308, 0.9442, 0.7794], ["O", 0.6292, 0.0789, 0.9727], ["Mg", 0.6664, 0.9556, 0.7439], ["O", 0.9627, 0.4233, 0.5742], ["O", 0.5006, 0.0639, 0.6279], ["O", 0.9305, 0.456, 0.8029], ["O", 0.2915, 0.7523, 0.7219], ["Mg", 0.6694, 0.3842, 0.5241], ["O", 0.237, 0.5637, 0.6313], ["Mg", 0.1384, 0.8574, 0.8309], ["O", 0.1483, 0.7173, 0.9305], ["O", 0.1594, 0.6477, 0.8228], ["O", 0.4471, 0.3471, 0.6628], ["O", 0.2215, 0.8942, 0.6301], ["Mg", 0.9594, 0.8764, 0.7318], ["O", 0.249, 0.7513, 0.4612], ["O", 0.763, 0.8853, 0.9454], ["Mg", 0.8298, 0.5092, 0.9019], ["Mg", 0.5696, 0.2595, 0.6098], ["O", 0.756, 0.6828, 0.4976], ["O", 0.1936, 0.5643, 0.5343], ["O", 0.9496, 0.2288, 0.7379], ["Mg", 0.3169, 0.419, 0.526], ["O", 0.5084, 0.7369, 0.5824], ["Mg", 0.4844, 0.3668, 0.8999], ["O", 0.9873, 0.6492, 0.4649], ["O", 0.3046, 0.9289, 0.8612], ["O", 0.4501, 0.1494, 0.4615], ["Mg", 0.0435, 0.597, 0.5988], ["O", 0.6462, 0.1244, 0.71], ["O", 0.946, 0.156, 0.9752], ["O", 0.1726, 0.4384, 0.7304], ["O", 0.8302, 0.142, 0.8445], ["Mg", 0.204, 0.765, 0.5349], ["O", 0.5375, 0.5114, 0.4889], ["Mg", 0.7996, 0.4356, 0.6174], ["Mg", 0.2436, 0.3976, 0.6687], ["O", 0.699, 0.8412, 0.6903], ["O", 0.0407, 0.8903, 0.9703], ["O", 0.775, 0.6388, 0.9488], ["Mg", 0.479, 0.0052, 0.9119], ["O", 0.179, 0.0722, 0.46], ["Mg", 0.4694, 0.843, 0.8299], ["Mg", 0.9273, 0.796, 0.9188], ["O", 0.5433, 0.3481, 0.9745], ["Mg", 0.9377, 0.6517, 0.8069], ["Mg", 0.5721, 0.6994, 0.5216], ["Mg", 0.2661, 0.593, 0.7618], ["O", 0.7653, 0.4401, 0.7077], ["O", 0.7744, 0.2177, 0.6273], ["Mg", 0.1632, 0.242, 0.7468], ["O", 0.976, 0.3705, 0.8893], ["O", 0.9957, 0.093, 0.5699], ["O", 0.156, 0.1475, 0.9063], ["Mg", 0.2906, 0.6302, 0.8789], ["Mg", 0.7861, 0.1066, 0.5674], ["O", 0.5221, 0.8307, 0.4651], ["Mg", 0.6953, 0.0188, 0.6524], ["Mg", 0.0856, 0.2667, 0.5856], ["O", 0.4882, 0.8933, 0.7671], ["O", 0.2613, 0.2375, 0.5447], ["Mg", 0.9615, 0.458, 0.7381], ["O", 0.9368, 0.6735, 0.7397], ["O", 0.249, 0.2678, 0.9793], ["Mg", 0.9732, 0.0987, 0.7922], ["Mg", 0.1778, 0.9475, 0.918], ["O", 0.2876, 0.1103, 0.7149], ["Mg", 0.1033, 0.4131, 0.8354], ["Mg", 0.5577, 0.4605, 0.706], ["Mg", 0.6859, 0.7488, 0.6231], ["O", 0.2901, 0.4286, 0.8826], ["O", 0.1539, 0.5155, 0.9756], ["Mg", 0.4629, 0.5599, 0.6179], ["O", 0.8568, 0.422, 0.9757], ["O", 0.9987, 0.9418, 0.4889], ["Mg", 0.7445, 0.2663, 0.7421], ["O", 0.3231, 0.4317, 0.4591], ["O", 0.6403, 0.3038, 0.7963], ["Mg", 0.4609, 0.1551, 0.6868], ["O", 0.9801, 0.9873, 0.6735], ["O", 0.8583, 0.6262, 0.6335], ["O", 0.3146, 0.9437, 0.5387], ["O", 0.3267, 0.0087, 0.9624], ["Mg", 0.5607, 0.5001, 0.8172], ["O", 0.7749, 0.9169, 0.5937], ["O", 0.6633, 0.4314, 0.8756], ["Mg", 0.6343, 0.7452, 0.9003], ["Mg", 0.621, 0.1427, 0.8393], ["Mg", 0.806, 0.3408, 0.8355], ["Mg", 0.1437, 0.0549, 0.528], ["Mg", 0.2942, 0.9374, 0.7482], ["O", 0.4659, 0.1801, 0.8789], ["Mg", 0.8111, 0.9214, 0.8444], ["O", 0.0565, 0.3523, 0.4624], ["O", 0.6069, 0.1999, 0.5457], ["Mg", 0.8654, 0.8404, 0.5268], ["Mg", 0.93, 0.1871, 0.6722], ["Mg", 0.7881, 0.6455, 0.6952], ["Mg", 0.155, 0.3415, 0.9212], ["Mg", 0.3994, 0.9087, 0.599], ["O", 0.1483, 0.2252, 0.8113], ["O", 0.832, 0.7059, 0.8642], ["O", 0.7346, 0.2411, 0.4618], ["O", 0.0013, 0.9321, 0.8751], ["Mg", 0.2769, 0.1469, 0.8553], ["O", 0.6153, 0.9385, 0.8625], ["O", 0.0237, 0.7718, 0.5643], ["O", 0.7357, 0.9581, 0.489], ["Mg", 0.4293, 0.1153, 0.532], ["O", 0.1095, 0.946, 0.7741], ["O", 0.4502, 0.6098, 0.974], ["Mg", 0.0129, 0.4959, 0.5154]]}, "definitions": "The barrier for holes is the channel's valence edge less the insulator's, and that for electrons is the insulator's conduction edge less the channel's. By our own rule, the glass's valence edge passes over one filled level for every 20 anions, which in oxides usually puts it 0.2 to 0.7 eV under the highest, and with nitrogen can put it further. Its conduction edge passes over up to as many empty levels that are spread over fewer than ten atoms.", "run_times": ["r²SCAN and HSE06 on the channel's crystal in our DFT code (8 atoms): 9 s on 16 vCPUs (AMD EPYC).", "melt, quench and vibrations of the glass with PET-MAD, 6 runs (132 atoms): 2,167 to 2,276 s each on 4 vCPUs (AMD EPYC).", "r²SCAN relaxation of the glass in our DFT code, 6 runs (132 atoms): 111 to 925 s each on 16 vCPUs (AMD EPYC, Intel Xeon).", "levels of the glass in our DFT code, once with HSE06 and twice with dielectric-dependent PBE0, 6 runs (132 atoms): 323 to 548 s each on 16 vCPUs (AMD EPYC).", "melt and quench of the insulator on the channel with PET-MAD, 10 runs (254 atoms): 900 to 1,434 s each on 16 vCPUs (AMD EPYC, Intel Xeon).", "r²SCAN relaxation of the stack in our DFT code, 10 runs (254 atoms): 75 to 150 s each on 16 vCPUs (AMD EPYC, Intel Xeon)."]}